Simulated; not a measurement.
{"title": "A matched pair for the selective deposition of Mo: MoO₂Cl₂, with aniline as the inhibitor, on NH-covered TaN and on HfO₂", "precursor": "MoO₂Cl₂ [dichlorodioxomolybdenum]", "inhibitor": "aniline", "co-reactant": "H₂ [hydrogen]", "series": ["Selective deposition: MoO₂Cl₂ [dichlorodioxomolybdenum], after aniline, on two surfaces. The first is each member in turn, and the second is amorphous HfO₂ with 6.7 OH per nm²"], "method": "Plane-wave PAW DFT, on periodic slabs. Learned potentials quenched any glass and proposed the poses and paths, and r²SCAN+rVV10 refined the lowest, so it gives the structures, bond lengths and charges. The other functionals' energies are single points on those structures, with hybrids only where the slab has a gap. A lower pose or path may exist, and only a few sorts of first reaction were searched. On a layer those were up to three sorts at what is left of the surface, and one attack on the inhibitor.", "known_errors": "Such calculations failed our test of whether they predict a measured selectivity. A kinetic rule, which we fixed beforehand, turned their energies into a call of growth on one surface, on the other, or with no selectivity. It was right for 22 of 50 published cases (44%), where always saying “no selectivity” is right for 25. Of the 25 selective cases it got 6 and had 3 backwards, and it called 9 of the other 25 selective. Where all the functionals agreed it was right for 19 of 38. On 24 further cases it got 11, as does that same guess. This tests the slabs, the energies and that rule together, and says nothing of any one energy's accuracy. The simpler comparisons of rates that are given here weren't tested themselves, and neither they nor the methods' agreement should be read as a forecast of whether or where a film grows. Each surface is one small, ideal patch, which is taken to stay as it is. A rate is that of the most reactive site that was found, however scarce, so a face with few such sites can seem as reactive as one with many. Steps, grain boundaries, dirt, later reactions, the precursor's decomposition in the gas and the growth of nuclei are left out, so a ratio of first steps' rates isn't a film's selectivity. This method's transition states missed our check against measurements: r²SCAN+rVV10 put 18 of 19, mostly of small molecules on silicon and metals, lower against the gas than experiments do, and was off by 0.38 eV on average (76% of their mean size, or 3.7 decades in a rate at 250 °C), and rev-vdW-DF2 by 0.30 eV (59%). A second check judged r²SCAN+rVV10's mean errors by pass marks that we fixed beforehand. Its measurements are mostly of small molecules, and its desorptions mostly of weakly bound ones, near 200 K. The 55 free-energy barriers to desorption from metals were 22% off, mostly too high, which passes, but is no better than guessing one value for all (rev-vdW-DF2 was 30% off, mostly too low, and misses). Without Au and Ag r²SCAN+rVV10's error is 32%, which would miss. The 31 on bare oxides and graphite were 18% off, which passes (rev-vdW-DF2 was 29% off, and misses). The 20 prefactors of desorption were 1.5 decades off, mostly too high, which only just passes, but is no better than guessing one value for all. The 16 free-energy barriers to a first reaction on metals were 26% off, mostly too low, which misses (rev-vdW-DF2 was 26% off, mostly too low, and misses). The 14 free-energy barriers to a layer's decomposition on metals were 51% off, mostly too high, which misses, and is no better than guessing one value for all (rev-vdW-DF2 was 50% off, and misses). The worst was four times too high, in a perfect layer that left its fragments no free site, and 3 more layers gave no value. The 10 chances that a precursor reacts at a collision were 4.2 decades off, too high in 8, which misses, and is no better than guessing one value for all (rev-vdW-DF2 was 4.0 decades off, too high in 8, and misses). About half of those references are our estimates from the dose that saturates a face, whereas the calculation is for its best site. The 12 chances that H₂ or CH₄ reacts at a collision with a metal were 1.6 decades off, too high in 12, which passes (rev-vdW-DF2 was 1.0 decades off, too high in 10, and passes). The 43 full layers' densities were 27% off, which misses. On metals the outcome was right for 42 of 43 molecules that react on heating, and 18 of 27 that leave whole, which misses. Another 5 of its slowest cases hadn't ended. No rate was checked for a precursor of Mo, Ru or Hf, on a native oxide, or for any precursor on a layer.", "definitions": "Energies are electronic ones, in eV, with no zero-point term. A binding energy, a top and a reaction energy count from the surface and the molecule apart, and are negative where they lie lower. A reaction's top is its highest saddle, or what stands in for one, and its products may lie higher still. Its barrier is that top above the whole molecule's bound state, as it's given. No barrier was searched between that state and the gas or a path's start, so the desorption barrier is taken as the binding's size. A reaction's values are those of the site where its path was followed, and its product may lie lower at another. A table of the fastest reaction's rates takes each method's own fastest at each temperature. But on a layer each reaction's way in from the gas was followed too, and gives the top where it's the harder step. A layer's loss counts from the intact layer, with any co-reactant apart. It's that of one of the better-held molecules, so a weaker one may go sooner, and the last ones later. A method that has no value for it is given r²SCAN+rVV10's in the fates. Those and the uptakes are a freshly dosed layer's, before any co-reactant. A star marks what is bound to the surface, and ·H a molecule or ligand that has taken up a hydrogen.", "rates": {"about": "Rates are by transition-state theory, from each named method's energies on r²SCAN+rVV10's structures, with a value for each temperature. The spread is the range of the methods' logarithms. rev-vdW-DF2 and optB88-vdW are close kin, so their agreement shows little. Gases are ideal, with their translation, rigid rotation, symmetry number and spin. Calculated vibrations are r²SCAN+rVV10's harmonic ones, of the whole molecule and of the surface's light atoms that it engages. A small imaginary one counts as real, and any under 50 cm⁻¹ is raised to that. Vibrations from the clean face are r²SCAN+rVV10's harmonic ones for the same sort of state without the inhibitor, so they leave out any entropy that crowding takes. Estimated vibrations come from a rule of ours, which turns a gas's rigid motions into soft vibrations and is fitted to calculated ones, so their prefactors are only typical ones. On 919 calculated states, most of them outside that fit, it misses the free energy's thermal part by 12% on average (about 13-fold in a rate at 280 °C), and by far more with bulky ligands, so it's shifted to match a like calculated state where there is one. Every site is taken to cover 0.2 nm², to match the calculated one, to ignore its neighbours and to trap each molecule that strikes it while it's empty. Desorption follows from that by detailed balance. “At once” marks a constant over kT/h, about 10¹³ s⁻¹, where this theory fails and no spread is given. A reaction's rate is how fast an unreacted site is converted for good, if that were its only reaction. A product can fall back until its by-product leaves, or until a further step uses it up, which is assumed to take a second. Only the time that a site spends unreacted is counted, so a rate can exceed that step's. A layer's group that leaves as a molecule counts as lost only once it's in the gas. The rate includes the wait for a molecule, so it can't exceed the collisions, and methods that all reach that limit may still differ on the barrier. Tunnelling, other conformers and a weakly bound molecule's free gliding are left out, so the spread isn't the whole error. These are single steps on an ideal face, and not rates of growth.", "celsius": [250, 400, 550], "pressures_Pa": {"precursor": 10, "inhibitor": 100, "co-reactant": 100}}, "surfaces": {"NH-covered TaN": {"is": "θ-TaN(0001), with a full layer of NH in the places of the next N", "note": "θ-TaN has the structure of WC, and isn't the usual hexagonal phase, ε. Barrier films are mostly cubic or amorphous. The full, ordered layer is an idealised ending.", "work_function_eV": {"r²SCAN+rVV10": 2.92}}, "HfO₂": {"is": "amorphous HfO₂ with 6.7 OH per nm²", "note": "This is one patch of 1.2 nm² of one glass, whose sites differ from each other and from other patches'.", "slab's_band_edges_from_the_vacuum_eV": {"r²SCAN+rVV10": {"highest_filled": -5.69, "lowest_empty": -1.4}, "HSE06-D3(BJ)": {"highest_filled": -6.39, "lowest_empty": -1.07}}}}, "precursor_on_the_clean_surfaces": {"NH-covered TaN": {"cell": "0.89 nm², 108 atoms before the gas, 3×3 k-points and 540 eV", "doubts": ["Some of these results are doubtful; see the notes after them."], "whole_molecule": {"held_by": "its charge, as an ion, with 2 hydrogen bonds between its O and the face's H", "shortest_distances_Å": {"its O to the face's H": 2.19}, "bader_charge_of_the_bound_molecule_e": -0.51, "binding_energy_eV": {"r²SCAN+rVV10": -0.98, "rev-vdW-DF2": -0.67, "optB88-vdW": -0.82, "spread": "0.31 eV (32%)"}, "vibrations": "calculated", "desorption": {"log10_prefactor_per_second_at_400_C": 15.7, "log10_rate_constant_per_second": {"r²SCAN+rVV10": [7.5, 9.4, 10.5], "rev-vdW-DF2": [10.5, 11.7, 12.4], "optB88-vdW": [9.1, 10.6, 11.5], "spread": [3.0, 2.3]}}}, "fastest_reaction_by_r²SCAN+rVV10_at_400_C": {"equation": "N–H* + MoO₂Cl₂ → N–MoO₂Cl* + HCl", "sort": "exchange of its Cl with the face's N–H", "lengths_at_its_top_Å": {"N–H, parting": 1.04, "H–Cl, forming": 2.24, "Mo–N, forming": 2.69}, "barrier_eV": {"r²SCAN+rVV10": 1.07, "rev-vdW-DF2": 0.95, "optB88-vdW": 0.98, "spread": "0.12 eV (11%)"}, "reaction_energy_with_the_by_product_in_the_gas_eV": {"r²SCAN+rVV10": -1.02, "rev-vdW-DF2": -0.83, "optB88-vdW": -0.91, "spread": "0.19 eV (19%)"}, "vibrations": "calculated and estimated", "log10_prefactor_per_second_at_400_C": 11.6}, "other_reactions": [{"equation": "N–H* + MoO₂Cl₂ → N–MoOCl₂(OH)*", "doubts": ["Some of these results are doubtful; see the notes after them."], "r²SCAN+rVV10": {"reaction_energy_eV": -1.59}, "notes_on_the_results": {"doubts": ["At 400 °C its product mostly falls back.", "Its reaction energy is that of a lower form of the product, to which no way was calculated."]}}], "notes_on_the_results": {"doubts": ["The bound molecule is an ion, with a Bader charge of -0.5 e and no bond to the face. Its periodic images repel it, so a lone one would bind more strongly."]}}, "HfO₂": {"cell": "1.19 nm², 105 atoms before the gas, 1×1 k-points and 540 eV", "doubts": ["Some of these results are doubtful; see the notes after them."], "whole_molecule": {"held_by": "2 bonds between its Mo and the face's O, 1 bond between its O and the face's Hf, 1 hydrogen bond between its Cl and the face's H and 1 hydrogen bond between its O and the face's H", "shortest_distances_Å": {"its Mo to the face's O": 2.07, "its O to the face's Hf": 2.21, "its Cl to the face's H": 2.14}, "its_most_stretched_bond": "Mo–Cl, by 9%", "bader_charge_of_the_bound_molecule_e": -0.22, "binding_energy_eV": {"r²SCAN+rVV10": -1.92, "rev-vdW-DF2": -1.5, "optB88-vdW": -1.7, "HSE06-D3(BJ)": -1.88, "ωB97M-V": -1.86, "spread": "0.42 eV (22%)"}, "vibrations": "calculated", "desorption": {"log10_prefactor_per_second_at_400_C": 18.1, "log10_rate_constant_per_second": {"r²SCAN+rVV10": [0.8, 4.7, 7.1], "rev-vdW-DF2": [4.8, 7.8, 9.7], "optB88-vdW": [3.0, 6.4, 8.5], "HSE06-D3(BJ)": [5.0, 7.4], "ωB97M-V": [1.4, 5.1, 7.5]}}}, "fastest_reaction_by_r²SCAN+rVV10_at_400_C": {"equation": "O–H* + MoO₂Cl₂ → O–MoO₂Cl* + HCl", "doubts": ["Some of these results are doubtful; see the notes after them."], "sort": "exchange of its Cl with the face's O–H", "lengths_at_its_top_Å": {"O–H, parting": 1.37, "H–Cl, forming": 1.44, "Mo–O, forming": 1.89}, "barrier_eV": {"r²SCAN+rVV10": 0.59, "rev-vdW-DF2": 0.48, "optB88-vdW": 0.54, "HSE06-D3(BJ)": 0.46, "ωB97M-V": 0.71, "spread": "0.25 eV (42%)"}, "reaction_energy_with_the_by_product_in_the_gas_eV": {"r²SCAN+rVV10": -1.02, "rev-vdW-DF2": -0.77, "optB88-vdW": -0.89, "HSE06-D3(BJ)": -1.1, "ωB97M-V": -1.01, "spread": "0.33 eV (32%)"}, "the_same_with_the_product_settled_to_a_lower_form_which_the_rates_do_not_use_eV": {"r²SCAN+rVV10": -1.22, "rev-vdW-DF2": -0.93, "optB88-vdW": -1.05, "HSE06-D3(BJ)": -1.31, "ωB97M-V": -1.21, "spread": "0.38 eV (31%)"}, "vibrations": "calculated", "log10_prefactor_per_second_at_400_C": 12.4, "notes_on_the_results": {"doubts": ["An approximate top stands in for its transition state, so its rate is rough.", "Its top is a saddle that a separate search of ours found, and wasn't converged again here."]}}, "other_reactions": [{"equation": "MoO₂Cl₂ → MoO₂Cl* + Cl*", "doubts": ["Some of these results are doubtful; see the notes after them."], "r²SCAN+rVV10": {"reaction_energy_eV": -1.87}, "notes_on_the_results": {"doubts": ["At 400 °C its product mostly falls back.", "One of its bonds parts where no saddle was located, so its saddle is that of another stage.", "Its saddle is very loose, or another motion's."]}}, {"equation": "O–H* + MoO₂Cl₂ → O–MoOCl₂(OH)*", "doubts": ["Some of these results are doubtful; see the notes after them."], "r²SCAN+rVV10": {"reaction_energy_eV": -1.96}, "notes_on_the_results": {"doubts": ["At 400 °C its product mostly falls back.", "Its reaction energy is that of a lower form of the product, to which no way was calculated."]}}], "notes_on_the_results": {"doubts": ["D3's coefficients for Mo switch near these structures, by a step of about 0.09 eV for each such atom, so HSE06-D3(BJ)'s values are less sure."]}}}, "inhibitor_on_the_clean_surfaces": {"NH-covered TaN": {"cell": "0.89 nm², 108 atoms before the gas, 3×3 k-points and 510 eV", "doubts": ["Some of these results are doubtful; see the notes after them."], "whole_molecule": {"held_by": "no bond or hydrogen bond, going by distances", "shortest_distances_Å": {"its C to the face's H": 2.62}, "bader_charge_of_the_bound_molecule_e": 0.01, "binding_energy_eV": {"r²SCAN+rVV10": -0.62, "rev-vdW-DF2": -0.5, "optB88-vdW": -0.66, "spread": "0.16 eV (26%)"}, "vibrations": "calculated", "desorption": {"log10_prefactor_per_second_at_400_C": 16.1, "log10_rate_constant_per_second": {"r²SCAN+rVV10": [11.5, 12.5, 13.2], "rev-vdW-DF2": [12.6, "at once", "at once"], "optB88-vdW": [11.0, 12.2, 12.9], "spread": [1.6, null, null]}}}, "reactions": "None was found, of the sorts that are searched.", "notes_on_the_results": {"doubts": ["The single point of the bound molecule has a force of 0.16 eV/Å, where the run that made its structure had 0.03. That run had no spin, and the single point has moments."]}}, "HfO₂": {"cell": "1.19 nm², 105 atoms before the gas, 1×1 k-points and 540 eV", "whole_molecule": {"held_by": "1 bond between its N and the face's Hf and 1 hydrogen bond between its H and the face's O", "shortest_distances_Å": {"its N to the face's Hf": 2.45, "its H to the face's O": 1.93}, "bader_charge_of_the_bound_molecule_e": 0.05, "binding_energy_eV": {"r²SCAN+rVV10": -1.4, "rev-vdW-DF2": -1.18, "optB88-vdW": -1.42, "HSE06-D3(BJ)": -1.54, "ωB97M-V": -1.5, "spread": "0.36 eV (26%)"}, "vibrations": "calculated", "desorption": {"log10_prefactor_per_second_at_400_C": 18.1, "log10_rate_constant_per_second": {"r²SCAN+rVV10": [6.0, 8.7, 10.4], "rev-vdW-DF2": [8.1, 10.3, 11.7], "optB88-vdW": [5.8, 8.6, 10.3], "HSE06-D3(BJ)": [4.7, 7.7, 9.6], "ωB97M-V": [5.1, 8.0, 9.8], "spread": [3.4, 2.6, 2.1]}}}, "fastest_reaction_by_r²SCAN+rVV10_at_400_C": {"equation": "OH* + aniline → NHPh* + H₂O", "sort": "condensation of its N–H with the face's O–H group", "lengths_at_its_top_Å": {"N–H, parting": 1.44, "H–O, forming": 1.11, "Hf–N, forming": 2.28}, "barrier_eV": {"r²SCAN+rVV10": 1.07, "rev-vdW-DF2": 1.0, "optB88-vdW": 1.08, "HSE06-D3(BJ)": 1.08, "ωB97M-V": 1.2, "spread": "0.20 eV (19%)"}, "top_eV": {"r²SCAN+rVV10": -0.33, "rev-vdW-DF2": -0.18, "optB88-vdW": -0.34, "HSE06-D3(BJ)": -0.45, "ωB97M-V": -0.29, "spread": "0.27 eV (82%)"}, "reaction_energy_with_the_by_product_in_the_gas_eV": {"r²SCAN+rVV10": 0.28, "rev-vdW-DF2": 0.39, "optB88-vdW": 0.29, "HSE06-D3(BJ)": 0.1, "ωB97M-V": 0.25, "spread": "0.29 eV (104%)"}, "desorption_barrier_of_the_by_product_eV": {"r²SCAN+rVV10": 0.63, "rev-vdW-DF2": 0.58, "optB88-vdW": 0.65, "HSE06-D3(BJ)": 0.58, "ωB97M-V": 0.6, "spread": "0.07 eV (11%)"}, "vibrations": "calculated", "log10_prefactor_per_second_at_400_C": 13.3}, "log10_rate_of_the_fastest_reaction_per_site_per_second": {"r²SCAN+rVV10": [2.0], "rev-vdW-DF2": [0.3, 1.0, 1.2], "optB88-vdW": [1.1, 1.8, 2.0], "HSE06-D3(BJ)": [2.4, 3.2, 2.9], "ωB97M-V": [1.2, 2.0]}, "other_reactions": [{"equation": "aniline → aniline*, which only swaps a proton with the face", "doubts": ["Some of these results are doubtful; see the notes after them."], "r²SCAN+rVV10": {"reaction_energy_eV": -1.37}, "notes_on_the_results": {"doubts": ["At 400 °C its product mostly falls back.", "Its saddle is very loose, or another motion's.", "Bonds other than its own changed too, and the energies include that.", "Its product is the whole molecule again, so its energy is no scission's, and its rate is only that of the swap."]}}]}}, "inhibitor_layers": {"NH-covered TaN": {"no_layer": "No layer was built, since by r²SCAN+rVV10 the whole molecule leaves within a second even at 100 °C, and no reaction that was found would leave a lasting product within an hour at 1 kPa and up to 400 °C."}, "HfO₂": {"form": "a layer of C₆H₆N from aniline, held by N–Hf bonds, in place of some of the face's OH (aniline + OH* → C₆H₆N* + H₂O)", "molecules_in_the_cell": 5, "molecules_per_nm2": 4.2, "height_Å": 4.2, "bonds_to_the_face": {"N–Hf": {"for_each_molecule": 1.6, "mean_Å": 2.26}}, "share_of_the_face_hidden_from_above": 0.95, "widest_opening_from_above_Å": 1.2, "widest_opening_with_one_missing_Å": 2.3, "face's_protons_left_in_the_cell": {"O–H": 3}, "energy_of_adding_the_first_eV": {"r²SCAN+rVV10": 0.23, "rev-vdW-DF2": 0.34, "optB88-vdW": 0.24, "HSE06-D3(BJ)": 0.04, "ωB97M-V": 0.19, "spread": "0.30 eV (130%)"}, "loss_by_heat": {"equation": "C₆H₆N* + H* → aniline", "doubts": ["Some of these results are doubtful; see the notes after them."], "top_eV": {"r²SCAN+rVV10": 0.67, "rev-vdW-DF2": 0.63, "optB88-vdW": 0.62, "HSE06-D3(BJ)": 0.66, "ωB97M-V": 0.67, "spread": "0.05 eV (7%)"}, "reaction_energy_with_the_by_product_in_the_gas_eV": {"r²SCAN+rVV10": 1.11, "rev-vdW-DF2": 0.84, "optB88-vdW": 1.06, "HSE06-D3(BJ)": 1.26, "ωB97M-V": 1.13, "spread": "0.42 eV (38%)"}, "vibrations": "calculated and estimated", "log10_rate_per_molecule_per_second": {"r²SCAN+rVV10": [4.8, 7.6, 9.0], "rev-vdW-DF2": [6.7, 8.4, 9.4], "optB88-vdW": [4.2, 7.2, 9.0], "HSE06-D3(BJ)": [3.6, 6.8, 8.6], "ωB97M-V": [3.7, 6.9, 8.7], "spread": [3.1, 1.6, 0.8]}, "notes_on_the_results": {"doubts": ["A stretch of its way has no located saddle, and a higher one may lie there.", "Its top has no imaginary vibration among the atoms that were moved, so it's very flat, or needs more of the face to move.", "The layer is crowded, in that its weakest molecule gains 0.5 eV less than a lone one in r²SCAN+rVV10. Any one molecule's loss can relieve that, so a fast loss may only thin the layer."]}}, "loss_by_H₂": {"equation": "C₆H₆N* + H₂ → aniline + H*", "doubts": ["Some of these results are doubtful; see the notes after them."], "top_eV": {"r²SCAN+rVV10": 0.98, "rev-vdW-DF2": 1.0, "optB88-vdW": 1.02, "HSE06-D3(BJ)": 0.96, "ωB97M-V": 1.02, "spread": "0.06 eV (6%)"}, "reaction_energy_with_the_by_product_in_the_gas_eV": {"r²SCAN+rVV10": 1.56, "rev-vdW-DF2": 1.39, "optB88-vdW": 1.67, "HSE06-D3(BJ)": 1.59, "ωB97M-V": 1.56, "spread": "0.28 eV (18%)"}, "vibrations": "calculated", "log10_rate_per_molecule_per_second": {"r²SCAN+rVV10": [-6.9, -4.4, -3.0], "rev-vdW-DF2": [-6.7, -4.5, -3.0], "optB88-vdW": [-7.7, -4.7, -3.2], "HSE06-D3(BJ)": [-6.9, -4.2, -2.8], "ωB97M-V": [-7.1, -4.7, -3.2], "spread": [1.0, 0.5, 0.4]}, "notes_on_the_results": {"doubts": ["A path with a saddle 0.15 eV lower was passed over, for its poorer product or its other stages.", "The layer is crowded, in that its weakest molecule gains 0.5 eV less than a lone one in r²SCAN+rVV10. Any one molecule's loss can relieve that, so a fast loss may only thin the layer."]}}, "notes_on_the_results": {"doubts": ["At 200 °C, with the inhibitor at 100 Pa and what it gives off at 0.1 Pa, this layer's free energy is about 1.2 eV a cell above that of the clean face, by r²SCAN+rVV10 and a lone molecule's thermal terms. So it would fill only with more of the inhibitor, or less of that gas."]}}}, "precursor_on_a_full_layer": {"HfO₂": {"note": "These take the layer as given, though r²SCAN+rVV10 doesn't show it to stay at 250 or 400 or 550 °C.", "cell": "1.19 nm², with 160 atoms in the slab and its layer, 1×1 k-points and a cutoff of 540 eV", "doubts": ["Some of these results are doubtful; see the notes after them."], "not_searched": ["The clean face's reaction O–H* + MoO₂Cl₂ → O–MoOCl₂(OH)* wasn't searched here."], "whole_molecule": {"held_by": "hydrogen bonding of its O to an inhibitor's H", "shortest_distances_Å": {"its O to an inhibitor's H": 2.2}, "height_of_its_Mo_above_the_undisturbed_layer's_highest_heavy_atom_Å": -0.7, "bader_charge_of_the_bound_molecule_e": -0.09, "binding_energy_eV": {"r²SCAN+rVV10": -0.51, "rev-vdW-DF2": -0.35, "optB88-vdW": -0.58, "HSE06-D3(BJ)": -0.58, "spread": "0.23 eV (45%)"}, "vibrations": "estimated", "desorption": {"log10_rate_constant_per_second": {"r²SCAN+rVV10": [12.8, "at once", "at once"], "rev-vdW-DF2": ["at once", "at once", "at once"], "optB88-vdW": [12.2, "at once", "at once"], "HSE06-D3(BJ)": [12.2, "at once", "at once"]}}}, "fastest_reaction_by_r²SCAN+rVV10_at_400_C": {"doubts": ["Some of these results are doubtful; see the notes after them."], "sort": "exchange of its Cl with the face's O–H", "lengths_at_its_top_Å": {"O–H, parting": 1.41, "H–Cl, forming": 1.42, "Mo–O, forming": 1.82}, "barrier_eV": {"r²SCAN+rVV10": 0.57, "rev-vdW-DF2": 0.69, "optB88-vdW": 0.66, "HSE06-D3(BJ)": 0.83, "spread": "0.26 eV (46%)"}, "top_eV": {"r²SCAN+rVV10": 0.05, "rev-vdW-DF2": 0.34, "optB88-vdW": 0.08, "HSE06-D3(BJ)": 0.24, "spread": "0.29 eV"}, "reaction_energy_with_the_by_product_in_the_gas_eV": {"r²SCAN+rVV10": 0.06, "rev-vdW-DF2": 0.25, "optB88-vdW": 0.05, "HSE06-D3(BJ)": 0.14, "spread": "0.20 eV"}, "vibrations": "calculated and from the clean face and estimated", "log10_prefactor_per_second_at_400_C": 10.7, "notes_on_the_results": {"doubts": ["Its saddle wasn't followed down to the reactants and the products.", "In the learned potential its products didn't keep the equation's bonds while they lay together on the surface, so only their energy apart is given.", "Other bonds changed too, or an inhibitor was pushed up, and the energies include that."]}}, "log10_rate_of_the_fastest_reaction_per_site_per_second": {"r²SCAN+rVV10": [-2.1, -2.1, -2.0], "rev-vdW-DF2": [-4.9, -4.2, -3.8], "optB88-vdW": [-2.4, -2.3, -2.2], "HSE06-D3(BJ)": [-4.0, -3.5, -3.2], "spread": [2.8, 2.1, 1.8]}, "other_reactions": [{"doubts": ["Some of these results are doubtful; see the notes after them."], "notes_on_the_results": {"doubts": ["At 400 °C its product mostly falls back.", "Its saddle wasn't followed down to the reactants and the products."]}}, {"doubts": ["Some of these results are doubtful; see the notes after them."], "r²SCAN+rVV10": {"top_eV": 0.21, "reaction_energy_with_the_by_product_in_the_gas_eV": -0.16}, "notes_on_the_results": {"doubts": ["Its saddle wasn't followed down to the reactants and the products.", "Its saddle is so flat that the precursor's and the reacting atoms' vibrations show no unstable mode, so it may be only a shoulder.", "Other bonds changed too, or an inhibitor was pushed up, and the energies include that."]}}], "notes_on_the_results": {"doubts": ["D3's coefficients for Mo switch near these structures, by a step of about 0.15 eV for each such atom, so HSE06-D3(BJ)'s values are less sure."]}}}, "precursor_on_a_layer_with_one_molecule_missing": {"HfO₂": {"note": "These take the layer as given, though r²SCAN+rVV10 doesn't show it to stay at 250 or 400 or 550 °C.", "cell": "1.19 nm², with 149 atoms in the slab and its layer, 1×1 k-points and a cutoff of 540 eV", "doubts": ["Some of these results are doubtful; see the notes after them."], "not_searched": ["The clean face's reaction O–H* + MoO₂Cl₂ → O–MoOCl₂(OH)* wasn't searched here.", "The products of scission of its Mo–Cl bond were only the bound precursor, with a bridging ligand."], "whole_molecule": {"held_by": "bonding of its Mo to the face's O, bonding of its O to the face's Hf and bonding of its Cl to the face's Hf", "shortest_distances_Å": {"its Mo to the face's O": 2.04, "its O to the face's Hf": 2.38}, "height_of_its_Mo_above_the_undisturbed_layer's_highest_heavy_atom_Å": -4.0, "bader_charge_of_the_bound_molecule_e": -0.22, "binding_energy_eV": {"r²SCAN+rVV10": -1.29, "rev-vdW-DF2": -0.87, "optB88-vdW": -1.14, "HSE06-D3(BJ)": -1.29, "spread": "0.42 eV (33%)"}, "vibrations": "estimated", "desorption": {"log10_prefactor_per_second_at_400_C": 18.3, "log10_rate_constant_per_second": {"r²SCAN+rVV10": [6.0, 8.7, 10.5], "rev-vdW-DF2": [10.0, 11.9, 13.0], "optB88-vdW": [7.4, 9.8, 11.4], "HSE06-D3(BJ)": [6.0, 8.8, 10.5], "spread": [4.0, 3.2, 2.5]}}}, "fastest_reaction_by_r²SCAN+rVV10_at_400_C": {"doubts": ["Some of these results are doubtful; see the notes after them."], "sort": "exchange of its Cl with the face's O–H", "lengths_at_its_top_Å": {"O–H, parting": 1.4, "H–Cl, forming": 1.44, "Mo–O, forming": 1.89}, "barrier_eV": {"r²SCAN+rVV10": 1.26, "rev-vdW-DF2": 1.03, "optB88-vdW": 1.05, "HSE06-D3(BJ)": 1.28, "spread": "0.25 eV (20%)"}, "top_eV": {"r²SCAN+rVV10": -0.03, "rev-vdW-DF2": 0.16, "optB88-vdW": -0.09, "HSE06-D3(BJ)": -0.01, "spread": "0.25 eV"}, "reaction_energy_with_the_by_product_in_the_gas_eV": {"r²SCAN+rVV10": -0.41, "rev-vdW-DF2": -0.22, "optB88-vdW": -0.4, "HSE06-D3(BJ)": -0.64, "spread": "0.42 eV (102%)"}, "vibrations": "calculated and from the clean face and estimated", "log10_prefactor_per_second_at_400_C": 13.2, "notes_on_the_results": {"doubts": ["Its own way in had a hump, which isn't counted, since in the learned potential another pose gets to the face more easily. No path between the two was searched.", "In DFT its products didn't keep the equation's bonds while they lay together on the surface, so only their energy apart is given.", "Other bonds changed too, or an inhibitor was pushed up, and the energies include that."]}}, "log10_rate_of_the_fastest_reaction_per_site_per_second": {"r²SCAN+rVV10": [-0.7, -0.8, -0.9], "rev-vdW-DF2": [-2.5, -2.2, -2.0], "optB88-vdW": [-0.1, -0.3, -0.5], "HSE06-D3(BJ)": [-0.9, -1.0, -1.0], "spread": [2.4, 1.5]}, "notes_on_the_results": {"doubts": ["Other bonds changed too, or an inhibitor was pushed up, and the energies include that.", "D3's coefficients for Mo switch near these structures, by a step of about 0.14 eV for each such atom, so HSE06-D3(BJ)'s values are less sure."]}}}, "comparison": {"about": "These are calculated steps on ideal slabs, and no forecast of whether or where a film grows, even where the methods agree. A rule that we built on such steps called 22 of 50 published cases of selective deposition rightly (44%), where always saying “no selectivity” gets 25. What follows comes from the same states as the rates above. The precursor's uptake is how often an empty site gains it for at least a second. Where the bound molecule stays that long, every collision is assumed to count, less any that a calculated saddle before that state turns back. Otherwise it's the collisions times the chance of its likeliest reaction that leaves its central atom there. It has a range where a product can fall back or carry that atom off, or where the whole molecule, if it ignored its neighbours, would fill most sites but leaves within a second, as the further step that uses that state up takes a second or no time. Where r²SCAN+rVV10 has a by-product leave within that second, its calculated exit is the further step, and gives no range. By our own criterion the inhibitor stays where a lone molecule takes the layer's form within 100 s at 100 Pa, and then can't return to the gas within a second. A form that loses an H to a metal, or an acidic one to a bare metallic nitride's N or a metal's adsorbed O (whose hop to the metal is assumed), stays instead unless it's over 0.2 eV uphill in free energy, with that H adsorbed or gone as H₂ at 0.1 Pa, and always where we lack the H's energy. The layer is then taken to be complete, unless heat removes one of its molecules, or takes one over the top of a scission on a metal (other than a β hydrogen's), within a second, which may only thin it, and the precursor then has no rate. Nor has it where a form that wouldn't last crosses such a top, or loses one of two fragments other than H, sooner than it returns to the gas. Otherwise, where no form stays the surface is taken to be clean, though a few molecules may still break there, and where only another form does, whose layer wasn't calculated, the precursor has no rate. A layer is full by our own cut-off on what a further molecule gains, and a missing molecule's site is as it was before the inhibitor came. Further bonds, cross-links and reactions of a molecule's leftover ligands are left out, and only a few sorts of loss were searched. A form that has given off a by-product is assumed not to return, though on a hydroxylated oxide it might, by taking a neighbouring OH's proton.", "the_inhibitor's_fate": {"NH-covered TaN": {"r²SCAN+rVV10": ["doesn't stay", "doesn't stay", "doesn't stay"], "rev-vdW-DF2": ["doesn't stay", "doesn't stay", "doesn't stay"], "optB88-vdW": ["doesn't stay", "doesn't stay", "doesn't stay"]}, "HfO₂": {"r²SCAN+rVV10": ["thins or decomposes", "thins or decomposes", "thins or decomposes"], "rev-vdW-DF2": ["thins or decomposes", "thins or decomposes", "thins or decomposes"], "optB88-vdW": ["thins or decomposes", "thins or decomposes", "thins or decomposes"], "HSE06-D3(BJ)": ["thins or decomposes", "thins or decomposes", "thins or decomposes"], "ωB97M-V": ["thins or decomposes", "thins or decomposes", "thins or decomposes"]}}, "log10_of_the_precursor's_uptake_on_NH-covered TaN_over_that_on_HfO₂": {"without the inhibitor": {"r²SCAN+rVV10": [-4.3, "-5.6 to -4.2", "-5.3 to -4.1"], "rev-vdW-DF2": [-7.8, -7.0, -6.4], "optB88-vdW": [-6.7, -6.2, -5.8], "spread": [3.5, 2.8, 2.3]}}, "at_400_C": {"the inhibitor": "By r²SCAN+rVV10, on NH-covered TaN the inhibitor doesn't stay, and on HfO₂ it thins or decomposes. On HfO₂ heat removes a better-held molecule of the layer in very roughly 10^-8 s (C₆H₆N* + H* → aniline, +1.1 eV). What that leaves can differ from the calculated gap.", "without the inhibitor": "By r²SCAN+rVV10, on NH-covered TaN the precursor is taken up by reacting (N–H* + MoO₂Cl₂ → N–MoO₂Cl* + HCl), at about 10^-1 s⁻¹, or at about 10^0 s⁻¹ if the product of another path (N–H* + MoO₂Cl₂ → N–MoOCl₂(OH)*), which can fall back, is used up at once. On HfO₂ the precursor is taken up by reacting (O–H* + MoO₂Cl₂ → O–MoO₂Cl* + HCl), at very roughly 10^4 s⁻¹. On HfO₂ the top is approximate, so the rate is rough. Its calculated uptake is at least tenfold faster on HfO₂ by all 3 methods."}}}